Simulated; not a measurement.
{"formula": "SrGaSnH", "space_group": "P3m1", "property": "spin–orbit splittings at the band edges", "method": {"name": "r²SCAN with spin–orbit coupling", "program": "dft", "known_error": "In our tests on 11 semiconductors with no atom heavier than tellurium, r²SCAN's split-off energies were typically 5% under the measured ones (in Carrier and Wei, arXiv:cond-mat/0403409), while its gaps are usually too narrow, and its spin splittings have had only one test against measurement (Sakano et al., arXiv:1205.3005)."}, "notes": ["The bands, and so the gap, were made self-consistent with spin–orbit coupling, with no atom moved.", "Coordinates of k are in the reciprocal axes of the conventional cell.", "The remaining notes are on the crystal's structure and ground state.", "With spin–orbit coupling a gap in r²SCAN is usually too narrow, so it needn't be nearer the real one than the gap without."], "values": {"r²SCAN_gap_without_the_coupling_eV": 0.76, "r²SCAN_gap_with_the_coupling_eV": 0.61, "valence_top_at": "A", "conduction_bottom_at": "near k = (0.44, 0, 0.13)", "valence_spin_splitting_meV": 0, "valence_spin_splitting_coefficient_α_eV_Å": "under 0.05", "conduction_spin_splitting_meV": 9}, "structure": {"cell": {"a": 4.447, "c": 5.164}, "sites": [["Sr", "1a", 0, 0, 0], ["Ga", "1b", "1/3", "2/3", 0.403], ["Sn", "1c", "2/3", "1/3", 0.5471], ["H", "1b", "1/3", "2/3", 0.0708]], "relaxed_in": "r²SCAN", "starting_structure": "a calculated one from the Materials Project"}, "ground_state": {"method": "r²SCAN", "program": "dft", "energy_above_hull_meV_per_atom": 0, "magnetic_order": "none"}, "notes_on_the_results": {"notes": ["Without the coupling, neither edge is a threefold level that lies clear of the other bands, so no split-off energy is given.", "Spins at the valence edge: the band's two branches lie within 1 meV of each other. Near A they have no splitting that is linear in k, or one with a coefficient under 0.05 eV Å. The fit gives about 0.006, which is too small to be resolved here.", "Spins at the conduction edge: the band's two branches lie 9.0 meV apart. The edge lies 0.183 Å⁻¹ from M, where time reversal makes them meet, and 7.2 meV lower than the band there. The mean of the two branches is lower at the edge too, and without the coupling the edge already lies 0.19 Å⁻¹ from M. So it has been moved by something besides the splitting, and no linear coefficient describes it. Close to M the band's branches part by 2αk, with α of 0.06 eV Å roughly along [2 1 3], under 0.05 along [0 1 0], and next to nothing at right angles to both, which doesn't count as the edge's.", "The remaining notes are on the crystal's structure and ground state.", "At its size, the gap in r²SCAN is typically 20 to 40% too narrow, by our tests, and can be under half the real one."]}, "run_times": {"this_property": ["r²SCAN+SOC single point with band energies (4 atoms, 180 k-points, with a search for the band edges over many further k-points): 10 s on 16 vCPUs (Intel Xeon)."]}}